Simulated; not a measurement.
{"formula": "Ba2LaIrO6", "space_group": "Fm-3m", "property": "magnetic ground state among collinear orders", "method": {"name": "r²SCAN", "program": "dft", "known_error": "On oxides and halides that come out as metals without a U in our tests, it told rightly whether a magnet has a net moment or is an antiferromagnet in 25 of 44, and gave moments to 32 of 38 that have no magnetic order. Its competing phases and elements may have used one too. Put on one zero, their energies agreed within 0.13 meV per atom in nine of ten, but about one magnetic run in fifty ended in another state."}, "notes": ["The moments are spins alone, and a site's is that within a sphere whose radius is about 0.4 of its atom's shortest bond. That holds only a third to three quarters of a 4d or 5d ion's spin.", "The values with spin–orbit coupling rest on a further run, with no atom moved and the spins started along c. All the others leave it out.", "Without a U, r²SCAN can turn an insulating oxide or halide with moments into a metal.", "The magnetic orders were compared without spin–orbit coupling, which is strong on Ir, and can change which is lowest.", "r²SCAN can give a metal moments that are too large, or that the real one lacks, and can choose the wrong order."], "caution": "Some of these results are doubtful; see the notes after them.", "structure": {"cell": {"a": 8.583}, "sites": [["Ba", "8c", 0.25, 0.25, 0.25], ["La", "4a", 0, 0, 0], ["Ir", "4b", 0.5, 0.5, 0.5], ["O", "24e", 0.2718, 0, 0]], "relaxed_in": "r²SCAN", "starting_structure": "a calculated one from the Materials Project"}, "values": {"magnetic_order": "ferromagnetic", "kind_of_order_is_decided_in_this_method": true, "net_moment_μB_per_formula_unit": 2.0, "magnetisation_T": 0.15, "site_moments_μB": {"Ir": 0.87, "O": 0.11}, "spin_polarisation_at_fermi_level_percent": -100, "whole_band_gap_of_the_insulating_spin_eV": 3.44, "with_spin_orbit": {"sizes_of_spin_moments_μB": {"Ir": 0.77}, "net_spin_moment_μB_per_formula_unit": 1.77}, "without_it_on_the_same_k_points": {"sizes_of_spin_moments_μB": {"Ir": 0.87}, "net_spin_moment_μB_per_formula_unit": 2.0}, "list_of_orders": [{"order": "parallel spins", "energy_meV_per_magnetic_atom": 0}, {"order": "spins opposed in 1/4 of the Ir–Ir pairs at 6.07 Å", "energy_meV_per_magnetic_atom": 18.8}, {"order": "spins opposed in half of the Ir–Ir pairs at 6.07 Å", "energy_meV_per_magnetic_atom": 45}, {"order": "spins opposed in 2/3 of the Ir–Ir pairs at 6.07 Å", "energy_meV_per_magnetic_atom": 92}]}, "ground_state": {"method": "r²SCAN", "program": "dft", "energy_above_hull_meV_per_atom": 0}, "notes_on_the_results": {"notes": ["By their coarse meshes of k-points, the list's energies can be several meV off.", "The polarisation is averaged over about 0.1 eV, and is negative since it favours the minority spin.", "This is the lowest state found from nine collinear starts. The list's distances and energies, per Ir, are from rougher runs with fewer k-points, on the structure relaxed from parallel spins. With the full k-points, and relaxed only where that promised a gain, the best other state of short period lies 45 meV per Ir higher. An order that turns over less often, as with two layers up and two down, lies closer to parallel spins, at +19.8 meV per Ir with the full k-points, but isn't counted as the best other state. The list leaves out the state without moments, which lies at +310.", "The Ir ions lie on a symmetry axis and, by a rough count from the net moment, may have their d level partly filled. Uniform strains that split it led to no clearly lower state, but no run started from a Jahn–Teller distortion that alternates from ion to ion. So r²SCAN could have missed a gap that needs such a distortion, or an order of the orbitals or charges.", "It is a half-metal, with its gap in the majority spin.", "Spin–orbit coupling takes the ground state's density of states at the Fermi level from 0.33 to 0.26 per eV per atom.", "By the formula's charges, its Ir has four 5d electrons, and in an octahedron spin–orbit coupling usually leaves such an ion with no moment (J = 0). So the real crystal may well have no moments on Ir, and no order of them. In our tests K₂OsBr₆ and Ba₂YIrO₆ kept their moments even with the coupling, though both are really non-magnetic (Warzanowski et al., doi:10.1103/PhysRevB.108.125120, 2023; and Hammerath et al., arXiv:1707.06027, 2017)."]}}